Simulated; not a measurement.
{"formula": "Ti3GaC2", "space_group": "P6_3/mmc", "property": "plasma frequency and Fermi velocity", "method": {"name": "r²SCAN", "program": "The DFT code and BoltzTraP2 26.3.1", "known_error": "In our tests on 28 metals, its plasma frequencies missed the measured ones by 13% in the median and were mostly too high, most of all in the magnets Fe and FeSn, at 1.7 and 2.6 times the measured."}, "notes": ["BoltzTraP2 interpolated the bands from 1920 irreducible k-points. The sums over the Fermi surface are at 300 K, without spin–orbit coupling. The plasma frequency is Drude's, unscreened. All electrons are taken to have one mean free path λ, which isn't calculated. Correlations that make electrons heavier are left out."], "structure": {"cell": {"a": 3.078, "c": 18.247}, "sites": [["Ti", "2a", 0, 0, 0], ["Ti", "4f", "1/3", "2/3", 0.1296], ["Ga", "2b", 0, 0, 0.25], ["C", "4f", "1/3", "2/3", 0.5709]], "relaxed_in": "r²SCAN", "starting_structure": "a calculated one from the Materials Cloud three-dimensional crystals database, as copied in the data set Massive Atomic Diversity"}, "values": {"plasma_frequency_eV": 3.6, "rms_fermi_velocity_1e5_m_per_s": 4.71, "resistivity_times_mean_free_path_1e-16_ohm_m2": 18.4, "lowest_plasma_frequency_eV": 1.85, "highest_plasma_frequency_eV": 4.21, "resistivity_times_mean_free_path_along_best_axis_1e-16_ohm_m2": 13.6, "resistivity_times_mean_free_path_along_worst_axis_1e-16_ohm_m2": 62.6}, "ground_state": {"method": "r²SCAN", "program": "dft", "energy_above_hull_meV_per_atom": 0, "magnetic_order": "none"}, "notes_on_the_results": {"notes": ["The plasma frequency is 4.21 eV in the ab plane and 1.85 along c, with a root mean square of 3.60.", "The resistivity times λ is 13.6 × 10⁻¹⁶ Ω m² in the ab plane and 62.6 along c, with a harmonic mean of 18.4."]}, "run_times": {"this_property": ["r²SCAN single point with band energies (12 atoms, 507 k-points, bands at 54 k-points): 11 s on 4 vCPUs (AMD EPYC).", "r²SCAN single point with band energies, 9 runs (12 atoms, 507 k-points): from 9 s (bands at 144 k-points) to 35 s (bands at 960 k-points) on 16 vCPUs, summing to 2.7 min.", "BoltzTraP2, band interpolation and Boltzmann transport, 5 runs (12 atoms): from 5 s (6 bands, 144 irreducible k-points) to 41 s (6 bands, 1,920 irreducible k-points) on 4 vCPUs (AMD EPYC), summing to 67 s.", "Together these used 49 vCPU-minutes."]}}